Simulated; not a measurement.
{"series": "Core levels after a step on Si₀.₅Ge₀.₅(100)-(2×1), with one H on each dimer atom: ZrL₄ binds at Si–H and loses L as HL", "what_changes": "the ligand L", "about": "These values are gathered from the members' own records, and the series may have further members that aren't given here. A pair of members is compared in the methods that have both. The methods disagree on it if two put it in opposite orders, each by more than any stated margin, and it's otherwise too close to tell if one is within that margin. Signs are counted likewise. A percentage is null where the mean size is within the margin. Agreement between methods doesn't show that they're right.", "quantities": [{"quantity": "Zr 3d5/2 binding energy from the clean face's vacuum level, in eV", "methods_and_checks": ["Plane-wave PAW DFT in VASP 6.6.1, as the difference of total energies with and without a core hole, corrected on a surface for the hole's periodic images. Each functional takes the same structure, which r²SCAN+rVV10 in our DFT code relaxed, mostly from a learned potential's proposal. Each element's binding energies are tied to one measured line, so the functionals' agreement on their size shows little, and it's their changes between members that test them. The runs have a frozen core, and on our test molecules r²SCAN's 2p shifts of Al, Si, P and S were on average 6 to 7% larger than all-electron PySCF's, by up to 0.6 eV, and some metals' were off by as large a share or more. A small shift whose initial- and final-state parts nearly cancel can be off by a larger one. A member with unlike atoms of an element gives the sort that its note names. Unless the quantity names an element, that atom can be of another element from one member to the next, as the one that binds comes first. Outside metals each face has its own zero, its vacuum level, so a change of binding energy between faces includes that of their potentials, and spectra wouldn't show it as it stands. Members can differ in their site and coverage, and their own records have the known errors."], "members": [{"member": "Cl", "note": "3d5/2 of Zr in Cl3Zr, bonded to 3 Cl, and to Si of the surface; its own record has a doubt; its sort is unchecked against measurements. Its energy was slow to settle, probably as electrons drifted into a level that the hole pulls down, so every functional's value may include some or all of that transfer.", "r²SCAN": 186.19, "HSE06": 186.2, "PBEsol": 185.85}, {"member": "NMe₂", "note": "3d5/2 of Zr in C6H18N3Zr, bonded to 3 N, and to Si of the surface; its sort is unchecked against measurements", "r²SCAN": 185.05, "HSE06": 184.99, "PBEsol": 184.78}], "agreement": {"margin": 0.1, "all methods": {"on_each_member's_sign": {"agree": 2, "disagree": 0}, "on_each_pair's_order": {"agree": 1, "disagree": 0}}, "HSE06 against r²SCAN": {"on_each_member's_sign": {"agree": 2, "disagree": 0}, "on_each_pair's_order": {"agree": 1, "disagree": 0}, "mean_difference": -0.025, "mean_absolute_difference_as_percent_of_the_mean_size": 0.0, "mean_absolute_difference_in_changes_between_members_as_percent_of_their_mean_size": 6.1}, "PBEsol against r²SCAN": {"on_each_member's_sign": {"agree": 2, "disagree": 0}, "on_each_pair's_order": {"agree": 1, "disagree": 0}, "mean_difference": -0.305, "mean_absolute_difference_as_percent_of_the_mean_size": 0.2, "mean_absolute_difference_in_changes_between_members_as_percent_of_their_mean_size": 6.1}}}, {"quantity": "shift from the substrate's own line, of a surface atom that the species has changed, in eV", "methods_and_checks": ["Plane-wave PAW DFT in VASP 6.6.1, as the difference of total energies with and without a core hole, corrected on a surface for the hole's periodic images. Each functional takes the same structure, which r²SCAN+rVV10 in our DFT code relaxed, mostly from a learned potential's proposal. Each element's binding energies are tied to one measured line, so the functionals' agreement on their size shows little, and it's their changes between members that test them. The runs have a frozen core, and on our test molecules r²SCAN's 2p shifts of Al, Si, P and S were on average 6 to 7% larger than all-electron PySCF's, by up to 0.6 eV, and some metals' were off by as large a share or more. A small shift whose initial- and final-state parts nearly cancel can be off by a larger one. A member with unlike atoms of an element gives the sort that its note names. Unless the quantity names an element, that atom can be of another element from one member to the next, as the one that binds comes first. Outside metals each face has its own zero, its vacuum level, so a change of binding energy between faces includes that of their potentials, and spectra wouldn't show it as it stands. Members can differ in their site and coverage, and their own records have the known errors."], "members": [{"member": "Cl", "note": "2p3/2 of surface Si bonded to 3 Ge, and to Zr of the species; its sort is unchecked against measurements", "r²SCAN": -0.3, "HSE06": -0.27, "PBEsol": -0.28}, {"member": "NMe₂", "note": "2p3/2 of surface Si bonded to Si and 2 Ge, and to Zr of the species; its sort is unchecked against measurements", "r²SCAN": -0.42, "HSE06": -0.38, "PBEsol": -0.37}], "agreement": {"margin": 0.1, "all methods": {"on_each_member's_sign": {"agree": 2, "disagree": 0}, "on_each_pair's_order": {"agree": 0, "disagree": 0, "too_close_to_tell": 1}}, "HSE06 against r²SCAN": {"on_each_member's_sign": {"agree": 2, "disagree": 0}, "on_each_pair's_order": {"agree": 1, "disagree": 0}, "mean_difference": 0.035, "mean_absolute_difference_as_percent_of_the_mean_size": 9.7, "mean_absolute_difference_in_changes_between_members_as_percent_of_their_mean_size": 8.3}, "PBEsol against r²SCAN": {"on_each_member's_sign": {"agree": 2, "disagree": 0}, "on_each_pair's_order": {"agree": 0, "disagree": 0, "too_close_to_tell": 1}, "mean_difference": 0.035, "mean_absolute_difference_as_percent_of_the_mean_size": 9.7, "mean_absolute_difference_in_changes_between_members_as_percent_of_their_mean_size": 25.0}}}]}